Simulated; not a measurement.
{"step": "SiF3CH3* → CH3* + SiF3*", "face": "MnP-type RhSi(011)", "about": "Part of a network of reactions for the thermal atomic layer deposition of RhSi on itself. The slab was cut from the crystal at rev-vdW-DF2's lattice (a = 5.570, b = 3.107, c = 6.393 Å), and is 7.0 Å thick, with its lowest 50% of atoms held and Si outermost. In rev-vdW-DF2 it had the lowest surface energy of 38 endings of 9 low-index faces that aren't polar, each in its smallest cell, at chemical potentials midway between those of the film's equilibria with its two neighbouring solids. In rev-vdW-DF2's tests of this slab with Cl, CO and an adatom, a finer k-mesh than the energies' moved an energy of adsorption by up to 0.02 eV (1.2%), and more held layers by 0.05 eV (3.8%), where the percentages are of those energies' mean size. The film is taken to be this form of the crystal, though it may grow in another, or be amorphous.", "method": "Plane-wave PAW DFT in our DFT code. rev-vdW-DF2 made the structures and vibrations, from starts that learned potentials proposed, and r²SCAN+rVV10, optB88-vdW and RPBE are single points on those structures. optB88-vdW is close kin to rev-vdW-DF2, so their agreement shows little, and RPBE has no dispersion, so it binds large fragments too weakly. A star marks what is adsorbed. Each fragment is alone in its cell on a clean face, where a film that grows is crowded and rough. Energies are electronic, with no zero-point energy unless they say so. The slab is Rh48Si48, with its lowest 48 atoms held, in a cell of 1.58 nm² by 25 Å, with a dipole correction. Its k-mesh is 2×2 shifted for structures and 2×2 shifted for energies, which are extrapolated from a Gaussian smearing of 0.2 eV. Each energy had a search for lower electronic states. rev-vdW-DF2's also tested for a magnet, and the other methods have spin only where it found one. Wavenumbers are with the slab held still, so by the reduced mass the stretch of a bond to one of its atoms is too low, by up to about half where that atom is much the lighter. Reactants and products are each at their lowest found, and apart, from runs that aren't among those timed here. For a metal complex that any cycle doses, a whole silane, H2, O2, O3 and N2O, that is only among the forms in which it lands from the gas. Free molecules and solids were relaxed in rev-vdW-DF2 too, in cells and meshes of their own, and each method has one cutoff for them and the slab. Atoms count as bonded within 1.22 times the sum of their covalent radii plus 0.1 Å, and hollows of different stacking aren't told apart.", "search": "The learned potential PET-MAD began 18 scans and 40 guesses with the bonds half made, and refined the lowest, which it also tried at 24 other places. Another learned potential climbed from 32 copies of the lowest tops. DFT tried 3 of the lowest paths, and a lower one may exist. Moves between sites and conformers are taken to be faster than the step. One calculator jumped between all these structures, which is the likely cause of any warning on its trajectory's energy.", "known_errors": ["Against 15 barriers of small molecules on Ru, Rh, Ir and NiAl, derived from measurements (three are those of functionals that match molecular beams, one of them RPBE), the mean absolute error was 0.41 eV (46% of the mean size) in rev-vdW-DF2, 0.50 (55%) in r²SCAN+rVV10, 0.35 (39%) in optB88-vdW and 0.16 (18%) in RPBE. On average rev-vdW-DF2 put the 7 from the gas 0.56 eV (77%) too low, the 5 splittings on the surface 0.29 eV (31%) too low and the 3 recombinations 0.28 eV (22%) too high. In rev-vdW-DF2, 29 differences between them of over 0.2 eV (0.87 on average) were 58% off, and 86% had the right sign. So rev-vdW-DF2 missed our pass mark (0.2 eV and 25%, with differences under 50% off and 85% right in sign). RPBE met it. Trends between faces are barely tested. No measured case had a halogen, a precursor or a large ligand, or was on Mo or a silicide.", "A random 162 steps were searched again on PET-MAD alone, about three times as hard and from another seed. In rev-vdW-DF2 its top was over 0.1 eV lower (about 14% of a typical barrier) in 24, and that much higher in 11. Only 10 of the lower ones were converged saddles that lead to the products, and those were at most 0.5 eV lower.", "As a test of the program alone, VASP made r²SCAN+rVV10 single points on the same structures for 1099 steps of smaller fragments without spin. Its barriers differed from our DFT code's by a mean 0.004 eV (0.6% of their mean size), and by at most 0.03."], "outcome": "The top is a saddle that was converged on DFT's forces, with a negative curvature along its mode. DFT relaxations from its two sides gave the structures before and after it. Those could stop at 0.05 eV/Å, so either may be a shelf and no true minimum.", "top_above_the_reactants_eV": {"rev-vdW-DF2": 1.55, "r²SCAN+rVV10": 1.51, "optB88-vdW": 1.61, "RPBE": 1.85, "range": "0.34 eV, 21% of their mean size (0.10 eV without RPBE)"}, "top_above_the_free_molecule_eV": {"rev-vdW-DF2": 1.23, "r²SCAN+rVV10": 1.12, "optB88-vdW": 1.2, "RPBE": 1.98, "range": "0.86 eV, 62% of their mean size (0.11 eV without RPBE)", "signs": "agree"}, "reaction_energy_eV": {"rev-vdW-DF2": -0.8, "r²SCAN+rVV10": -0.93, "optB88-vdW": -0.75, "RPBE": -0.45, "range": "0.48 eV, 66% of their mean size (0.18 eV without RPBE)", "signs": "agree"}, "rates": {"about": "By transition-state theory, at kT/h over the highest in free energy of the top and the two sides, with no tunnelling, diffusion or count of equivalent paths. Where two fragments meet, a constant is per site, and is to be multiplied by both coverages. The adsorbate's atoms vibrate harmonically on a rigid slab, with imaginary modes and those under 50 cm⁻¹ raised to that, which understates the entropy of what is loosely bound.", "°C": [200, 300, 400], "forward": {"rev-vdW-DF2_zero_point_change_to_the_top_eV": -0.04, "rev-vdW-DF2_prefactor_over_the_top_at_300_°C_per_s": "2.8e+11", "log10_rate_constant_per_s": {"rev-vdW-DF2": [-4.7, -1.8, 0.1], "r²SCAN+rVV10": [-4.2, -1.5, 0.5], "optB88-vdW": [-5.4, -2.4, -0.3], "RPBE": [-7.9, -4.5, -2.1], "range": [3.7, 3.0, 2.6], "range_without_RPBE": [1.2, 0.9, 0.8]}}, "backward": {"rev-vdW-DF2_zero_point_change_to_the_top_eV": -0.01, "rev-vdW-DF2_prefactor_over_the_top_at_300_°C_per_s": "1.4e+12", "log10_rate_constant_per_s": {"rev-vdW-DF2": [-12.7, -8.4, -5.3], "r²SCAN+rVV10": [-13.7, -9.2, -6.0], "optB88-vdW": [-13.0, -8.6, -5.5], "RPBE": [-12.2, -8.0, -5.0], "range": [1.5, 1.2, 1.0], "range_without_RPBE": [1.0, 0.8, 0.7]}}, "from_the_gas": {"about": "Of an ideal gas that is trapped at every collision, and then either leaves or takes this step, on 15 sites a nm².", "collisions_per_site_and_s_at_10_Pa": [8100.0, 7300.0, 6800.0], "log10_chance_per_collision": {"rev-vdW-DF2": [-17.2, -14.8, -13.0], "r²SCAN+rVV10": [-16.1, -13.8, -12.3], "optB88-vdW": [-16.9, -14.5, -12.8], "RPBE": [-25.2, -21.4, -18.7], "range": [9.1, 7.6, 6.4], "range_without_RPBE": [1.1, 1.0, 0.7]}}}, "in_rev-vdW-DF2": {"apart": {"SiF3CH3*": "no bond to the slab", "CH3*": "C to 1 Si", "SiF3*": "Si to 2 Rh"}, "along_the_path": {"before": {"eV_against_the_top_on_the_structures_mesh": -1.52, "parting_C1–Si5_Å": 1.83, "bonded": "no bond to the slab"}, "top": {"eV_against_the_top_on_the_structures_mesh": 0.0, "parting_C1–Si5_Å": 2.08, "bonded": "C to 1 Si; Si to 1 Si"}, "after": {"eV_against_the_top_on_the_structures_mesh": -2.19, "parting_C1–Si5_Å": 3.9, "bonded": "C to 1 Si; Si to 1 Rh"}}, "at_the_top": {"bonds_to_the_slab_Å": {"C1–Si(s)": [2.28], "Si5–Si(s)": [2.55]}, "own_bonds_Å": {"C1–H2": 1.09, "C1–H3": 1.1, "C1–H4": 1.1, "C1–Si5": 2.08, "Si5–F6": 1.62, "Si5–F7": 1.61, "Si5–F8": 1.6}, "bader_charge_e": -0.28, "bader_charges_e": {"C1": -0.71, "H2": 0.06, "H3": 0.06, "H4": 0.09, "Si5": 2.79, "F6": -0.87, "F7": -0.84, "F8": -0.85}, "work_function_eV": {"clean": 4.84, "with_it": 5.02}, "largest_move_of_a_slab_atom_Å": 0.12, "wavenumbers_cm-1": "176i 25 47 54 93 138 180 237 275 304 327 393 430 630 731 753 809 885 1186 1350 1381 2900 2959 3072", "structure_Å": "C1 0.00 0.00 2.28; H2 0.29 1.05 2.37; H3 -0.96 -0.10 1.74; H4 -0.21 -0.44 3.27; Si5 1.73 -1.15 2.27; F6 3.14 -1.84 1.85; F7 2.34 -0.11 3.33; F8 1.04 -2.40 3.02; Si(s) 0.55 -0.49 0.12"}}, "notes": ["SiF3CH3* is taken as it lands from the gas, with no full bond from its Si to the slab. A form with one may be much lower, and may be the one in which it lands on another face.", "In RPBE the reactant lies above the free molecule at this structure, so that method's rates here mean little."], "run_times": ["a search for a fragment's poses with the learned potential PET-MAD (104 atoms): 955 s on 16 vCPUs (Intel Xeon).", "a search for a step's saddles with the learned potential PET-MAD (104 atoms): 1,862 s on 16 vCPUs (AMD EPYC).", "rev-vdW-DF2 search for a saddle and its ends in our DFT code, with the learned potential PET-MAD choosing the steps, 2 runs (104 atoms): 1,002 to 2,804 s each on 16 vCPUs (AMD EPYC, Intel Xeon).", "rev-vdW-DF2 relaxation of a slab in our DFT code (96 atoms): 34 s on 16 vCPUs (AMD EPYC).", "rev-vdW-DF2 single point on a slab in our DFT code, with a search for lower electronic states, 3 runs (96 to 104 atoms): 30 to 380 s each on 16 vCPUs (AMD EPYC).", "r²SCAN+rVV10 single point on a slab in our DFT code, with a search for lower electronic states, 2 runs (96 to 104 atoms): 138 to 155 s each on 16 vCPUs (AMD EPYC).", "optB88-vdW single point on a slab in our DFT code, with a search for lower electronic states, 2 runs (96 to 104 atoms): 26 to 96 s each on 16 vCPUs (AMD EPYC).", "RPBE single point on a slab in our DFT code, with a search for lower electronic states, 2 runs (96 to 104 atoms): 19 to 37 s each on 16 vCPUs (AMD EPYC).", "searches for saddles and their ends with a learned potential, and not DFT (104 atoms): 24 s on one shared H100.", "rev-vdW-DF2 force constants of an adsorbate by finite differences in our DFT code, 2 runs (104 atoms): 466 to 600 s each on 16 vCPUs (AMD EPYC)."]}